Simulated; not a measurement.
{"molecule": "SnMe3(iPr)", "what": "How isopropyltrimethyltin ionises, takes up an electron and breaks into ions, in the gas", "formula": "C6H16Sn", "ligands": {"Me": "methyl", "iPr": "isopropyl"}, "about": "Each species is calculated as one molecule in vacuum, in its lowest form found. Molecules are chosen to fill series, and some have never been made.", "series": ["The ions of MMe3(iPr), in the gas", "The ions of Sn(iPr)X3, in the gas", "The ions of SnMe3X, in the gas", "The ions of SnMeₙ(iPr), in the gas", "Ions by the loss of Me from MMe3(iPr), in the gas", "Ions by the loss of X from Sn(iPr)X3, in the gas", "Ions by the loss of Me from SnMe3X, in the gas", "Ions by the loss of iPr from MMe3(iPr), in the gas", "Ions by the loss of iPr from Sn(iPr)X3, in the gas", "Ions by the loss of X from SnMe3X, in the gas", "Ions by the loss of iPr from SnMeₙ(iPr), in the gas"], "method": {"program": "PySCF 2.15.1, with density fitting. Our own code converges most of its orbitals, by direct minimisation, moves the atoms, and does some of its sums in a faster order.", "structures": "Relaxed in ωB97X-D3(BJ) and def2-TZVP (def2-SVP on C and H past 12 atoms), with core potentials beyond Kr, and with diffuse s and p functions for an anion. Differences of its forces gave the harmonic vibrations. Hirshfeld's charges and spins rest on spherical, spin-restricted Hartree–Fock atoms in their ground configurations, with fractional fillings.", "search": "A neutral's shapes, conformers and spins were searched with the learned potential OrbMol-v2, and then with DFT. Each ion was relaxed in its likely spins, first in def2-SVP, from the neutral's structure, from forms that the potential proposed and, with up to 8 atoms, from stretched and bent ones. It's the lowest form that any start reached, even if its bonds changed. Other isomers weren't searched for, and may lie lower.", "energies": "Differences of single points on those structures, with all electrons and scalar relativity (X2C), in x2c-TZVPPall with diffuse s, p and d functions (on H, x2c-TZVPall with a diffuse s). Each electronic state is the lowest found in ωB97X-D3(BJ), and the other methods start from it. Open shells are unrestricted, and so is a singlet where that was found to lower it. The main method is ωB97M-V, whose VV10 term is added after convergence, and B2GP-PLYP is a double hybrid. Each species has the spin that is lowest in ωB97M-V, unless all three other functionals put another lower. PBE0, and r²SCAN more so, tend to spread a hole or an extra electron too widely, which makes such ions too stable. An anion counts only if it holds its electron, in ωB97M-V and at its own structure, since the energy of one that doesn't depends on the basis.", "CCSD(T)": "On BHandHLYP's determinant of the same state, in x2c-QZVPPall with diffuse s to f functions (on H, x2c-TZVPPall with diffuse s and p). The empty orbitals are cut to the natural ones with fillings over about 10⁻⁴, and MP2 adds the rest. The valence is correlated, with the outer core of groups 1 to 12 and the filled d shell of groups 13 and 14. It isn't extrapolated to a complete basis.", "shared_terms": "Every method's value includes the same spin–orbit shift, from two-component X2C with Boettger's screening, in a split-valence basis, with 30% exact and 70% non-collinear Slater exchange, whose spin part is scaled where a transition metal's spin would otherwise change. In tests that scaling itself lowered a state by up to 0.14 eV (2% of an ionisation energy), and which states had it isn't recorded. The shift can also miss much of a degenerate level's lowering, which matters most in small radicals of heavy metals. Adiabatic values and thresholds are for 0 K, with the same unscaled zero-point energies. Vertical ones have none. An affinity is positive where the anion lies below the neutral.", "neutrals_whose_search_was_refined_in_PBE0-D3(BJ)_in_dft": ["SnMe3(iPr)", "CH3", "SnMe3", "iPr"]}, "checks_against_measurements": ["On 58 measured vertical ionisation energies of main-group molecules (all closed-shell, and mostly halides, hydrides and organics), ωB97M-V is off by a mean of 0.14 eV (1.3%), which passes the limit of 3% that was set beforehand, as do its trends. It had no case like this one, so this counts as unchecked.", "On 34 measured adiabatic ionisation energies of main-group molecules (mostly small hydrides, halides and alkyls, and none of Ga, In, Sn or Zn), ωB97M-V is off by a mean of 0.16 eV (1.6%), which passes the limit of 3% that was set beforehand, as do its trends. It had no case like this one, so this counts as unchecked.", "On 16 measured thresholds of dissociative ionisation (of halomethanes, three hydrides and three carbonyls), ωB97M-V is off by a mean of 0.25 eV (2.1%), which passes the limit of 3% that was set beforehand, as do its trends. It had no case like this one, so this counts as unchecked.", "Vertical affinities and the other thresholds have no check of their own."], "check_of_the_search": "120 of these molecules, of up to 25 atoms, were drawn at random and calculated again from other starts, with twice the search. Of 63 main-group ones, 59 kept their ionisation energies and adiabatic affinity within 0.05 eV (about 0.5% of an ionisation energy), and in 1 a value changed by over 0.2 eV or only one search found the ion. Of 57 with a transition metal, 54 kept their ionisation energies and adiabatic affinity within 0.05 eV (about 0.5% of an ionisation energy), and in none a value changed by over 0.2 eV or only one search found the ion.", "check_in_a_second_code": "Psi4 1.11 repeated ωB97M-V's single points for 56 small molecules drawn at random, from its own first guess and with no search for the electronic state. Of 99 adiabatic ionisation energies and affinities, 88 agree within 0.02 eV (about 0.2% of an ionisation energy, or 1% of an affinity), and 9 differ by over 0.1 eV. In 8 of those Psi4's total energies are the higher, as they would be if it stopped in a higher state. The median difference is 0.3 meV. ", "ionisation": {"vertical_ionisation_energy": {"eV": {"ωB97M-V": 8.78, "PBE0-D3(BJ)": 8.57, "r²SCAN-D4": 8.41, "B2GP-PLYP-D3(BJ)": 8.73, "CCSD(T)": 8.88}, "agreement": "They agree on its sign, and span 0.47 eV (5% of ωB97M-V's).", "of_which_eV": {"spin–orbit": -0.01}}, "adiabatic_ionisation_energy": {"eV": {"ωB97M-V": 7.78, "PBE0-D3(BJ)": 7.62, "r²SCAN-D4": 7.51, "B2GP-PLYP-D3(BJ)": 7.77, "CCSD(T)": 7.93}, "agreement": "They agree on its sign, and span 0.42 eV (5% of ωB97M-V's).", "of_which_eV": {"zero-point": -0.04, "spin–orbit": 0.0}}, "the_ion's_relaxation_from_the_neutral's_structure_in_ωB97M-V_eV": -0.97, "the_orbital_that_is_emptied_in_ωB97M-V": {"percent_on": {"C 2p": 62, "Sn 5p": 17, "H 1s": 16}, "rms_radius_Å": 2.0, "without_that_electron_it_is_a": "doublet"}}, "attachment": {"notes": ["At the neutral's structure, SnMe3(iPr)⁻ isn't bound in these calculations, so no vertical affinity is given.", "No form of SnMe3(iPr)⁻ was found that holds its electron and lies less than 1 eV above SnMe3(iPr), in ωB97X-D3(BJ) and without zero-point energy."]}, "breaking": {"a_threshold_is": "The least energy that an electron has to bring, for two parts at rest in their lowest forms. An ion can appear later than that, since no barrier or rate of breaking is calculated, and attachment happens only at the molecule's resonances, which aren't calculated either. A negative threshold means that the step gives out energy. To break a bond into neutrals or an ion pair, an electron usually has to excite the molecule first, which can take several eV more than the energy given. Only the breaks that are listed were calculated, and another, such as one within a ligand or the loss of H2 or HX, may need less.", "breaks": [{"parts": [{"species": "SnMe2(iPr)", "name": "isopropyldimethyltin", "spins": {"SnMe2(iPr)": "doublet", "SnMe2(iPr)⁺": "singlet", "SnMe2(iPr)⁻": "singlet"}, "in_ωB97M-V_eV": {"adiabatic ionisation energy": 6.2, "adiabatic electron affinity": 1.64}}, {"species": "CH3", "name": "methyl radical", "spins": {"CH3": "doublet", "CH3⁺": "singlet", "CH3⁻": "singlet"}, "in_ωB97M-V_eV": {"adiabatic ionisation energy": 9.74, "adiabatic electron affinity": 0.05}}], "thresholds": [{"bond dissociation energy at 0 K": "SnMe3(iPr) → SnMe2(iPr) + CH3", "eV": {"ωB97M-V": 2.98, "PBE0-D3(BJ)": 2.88, "r²SCAN-D4": 2.67, "B2GP-PLYP-D3(BJ)": 2.91, "CCSD(T)": 2.99}, "agreement": "They agree on its sign, and span 0.32 eV (11% of ωB97M-V's).", "of_which_eV": {"zero-point": -0.18, "spin–orbit": 0.0}}, {"dissociative ionisation": "e⁻ + SnMe3(iPr) → SnMe2(iPr)⁺ + CH3 + 2 e⁻", "eV": {"ωB97M-V": 9.19, "PBE0-D3(BJ)": 9.06, "r²SCAN-D4": 8.96, "B2GP-PLYP-D3(BJ)": 9.09, "CCSD(T)": 9.25}, "agreement": "They agree on its sign, and span 0.29 eV (3% of ωB97M-V's).", "of_which_eV": {"zero-point": -0.17, "spin–orbit": -0.01}, "dissociation_energy_of_SnMe3(iPr)⁺_into_these_in_ωB97M-V_eV": 1.4}, {"dissociative ionisation": "e⁻ + SnMe3(iPr) → SnMe2(iPr) + CH3⁺ + 2 e⁻", "eV": {"ωB97M-V": 12.72, "PBE0-D3(BJ)": 12.87, "r²SCAN-D4": 12.82, "B2GP-PLYP-D3(BJ)": 12.69, "CCSD(T)": 12.8}, "agreement": "They agree on its sign, and span 0.18 eV (1% of ωB97M-V's).", "of_which_eV": {"zero-point": -0.14, "spin–orbit": 0.0}, "dissociation_energy_of_SnMe3(iPr)⁺_into_these_in_ωB97M-V_eV": 4.93}, {"dissociative attachment": "e⁻ + SnMe3(iPr) → SnMe2(iPr)⁻ + CH3", "eV": {"ωB97M-V": 1.34, "PBE0-D3(BJ)": 1.33, "r²SCAN-D4": 1.08, "B2GP-PLYP-D3(BJ)": 1.27, "CCSD(T)": 1.29}, "agreement": "They agree on its sign, and span 0.26 eV (19% of ωB97M-V's).", "of_which_eV": {"zero-point": -0.27, "spin–orbit": 0.0}}, {"dissociative attachment": "e⁻ + SnMe3(iPr) → SnMe2(iPr) + CH3⁻", "eV": {"ωB97M-V": 2.93, "PBE0-D3(BJ)": 2.95, "r²SCAN-D4": 2.8, "B2GP-PLYP-D3(BJ)": 2.96, "CCSD(T)": 2.94}, "agreement": "They agree on its sign, and span 0.16 eV (5% of ωB97M-V's).", "of_which_eV": {"zero-point": -0.21, "spin–orbit": 0.0}}, {"ion pair": "e⁻ + SnMe3(iPr) → SnMe2(iPr)⁺ + CH3⁻ + e⁻", "eV": {"ωB97M-V": 9.13, "PBE0-D3(BJ)": 9.13, "r²SCAN-D4": 9.09, "B2GP-PLYP-D3(BJ)": 9.14, "CCSD(T)": 9.2}, "agreement": "They agree on its sign, and span 0.11 eV (1% of ωB97M-V's).", "of_which_eV": {"zero-point": -0.2, "spin–orbit": -0.01}}]}, {"parts": [{"species": "SnMe3", "name": "trimethyltin", "spins": {"SnMe3": "doublet", "SnMe3⁺": "singlet", "SnMe3⁻": "singlet"}, "in_ωB97M-V_eV": {"adiabatic ionisation energy": 6.3, "adiabatic electron affinity": 1.56}}, {"species": "iPr", "name": "isopropyl radical", "spins": {"iPr": "doublet", "iPr⁺": "singlet", "iPr⁻": "singlet"}, "in_ωB97M-V_eV": {"adiabatic ionisation energy": 7.24, "adiabatic electron affinity": -0.29}}], "thresholds": [{"bond dissociation energy at 0 K": "SnMe3(iPr) → SnMe3 + iPr", "eV": {"ωB97M-V": 2.65, "PBE0-D3(BJ)": 2.51, "r²SCAN-D4": 2.31, "B2GP-PLYP-D3(BJ)": 2.64, "CCSD(T)": 2.74}, "agreement": "They agree on its sign, and span 0.43 eV (16% of ωB97M-V's).", "of_which_eV": {"zero-point": -0.16, "spin–orbit": 0.0}}, {"dissociative ionisation": "e⁻ + SnMe3(iPr) → SnMe3⁺ + iPr + 2 e⁻", "eV": {"ωB97M-V": 8.95, "PBE0-D3(BJ)": 8.8, "r²SCAN-D4": 8.71, "B2GP-PLYP-D3(BJ)": 8.93, "CCSD(T)": 9.1}, "agreement": "They agree on its sign, and span 0.39 eV (4% of ωB97M-V's).", "of_which_eV": {"zero-point": -0.14, "spin–orbit": 0.0}, "dissociation_energy_of_SnMe3(iPr)⁺_into_these_in_ωB97M-V_eV": 1.16}, {"dissociative ionisation": "e⁻ + SnMe3(iPr) → SnMe3 + iPr⁺ + 2 e⁻", "eV": {"ωB97M-V": 9.89, "PBE0-D3(BJ)": 9.88, "r²SCAN-D4": 9.73, "B2GP-PLYP-D3(BJ)": 9.98, "CCSD(T)": 10.16}, "agreement": "They agree on its sign, and span 0.43 eV (4% of ωB97M-V's).", "of_which_eV": {"zero-point": -0.15, "spin–orbit": 0.0}, "dissociation_energy_of_SnMe3(iPr)⁺_into_these_in_ωB97M-V_eV": 2.1}, {"dissociative attachment": "e⁻ + SnMe3(iPr) → SnMe3⁻ + iPr", "eV": {"ωB97M-V": 1.09, "PBE0-D3(BJ)": 1.03, "r²SCAN-D4": 0.8, "B2GP-PLYP-D3(BJ)": 1.08, "CCSD(T)": 1.11}, "agreement": "They agree on its sign, and span 0.31 eV (28% of ωB97M-V's).", "of_which_eV": {"zero-point": -0.23, "spin–orbit": 0.0}}, {"dissociative attachment": "e⁻ + SnMe3(iPr) → SnMe3 + iPr⁻", "eV": {"ωB97M-V": 2.94, "PBE0-D3(BJ)": 2.91, "r²SCAN-D4": 2.73, "B2GP-PLYP-D3(BJ)": 2.99, "CCSD(T)": 2.97}, "agreement": "They agree on its sign, and span 0.26 eV (9% of ωB97M-V's).", "of_which_eV": {"zero-point": -0.21, "spin–orbit": 0.0}}, {"ion pair": "e⁻ + SnMe3(iPr) → SnMe3⁻ + iPr⁺ + e⁻", "eV": {"ωB97M-V": 8.33, "PBE0-D3(BJ)": 8.41, "r²SCAN-D4": 8.22, "B2GP-PLYP-D3(BJ)": 8.41, "CCSD(T)": 8.53}, "agreement": "They agree on its sign, and span 0.31 eV (4% of ωB97M-V's).", "of_which_eV": {"zero-point": -0.22, "spin–orbit": 0.0}}]}], "notes": ["In ωB97M-V the lowest dissociative ionisation here is e⁻ + SnMe3(iPr) → SnMe3⁺ + iPr + 2 e⁻, at 8.95 eV. It's the lowest in the other methods too.", "In ωB97M-V the lowest dissociative attachment here is e⁻ + SnMe3(iPr) → SnMe3⁻ + iPr, at 1.09 eV. It's the lowest in the other methods too."]}, "structures": [{"species": "SnMe3(iPr)", "spin": "singlet", "in_ωB97X-D3(BJ)": {"parts": [{"part": "Sn", "count": 1, "Hirshfeld_charge_e": 0.5}, {"part": "Me", "count": 3, "distances_Å": {"Sn–C": 2.137}, "Hirshfeld_charge_e": -0.13}, {"part": "iPr", "count": 1, "distances_Å": {"Sn–C": 2.147}, "Hirshfeld_charge_e": -0.11}], "angles_degrees": {"C–Sn–C": [108, 109, 110]}, "zero_point_energy_eV": 5.497, "atoms_Å": "Sn 0.000 0.000 0.000; C 1.615 0.387 -1.345; H 1.612 1.441 -1.661; H 2.582 0.173 -0.866; H 1.530 -0.241 -2.245; C -1.856 0.373 -0.992; H -1.913 1.420 -1.327; H -2.704 0.182 -0.318; H -1.964 -0.276 -1.875; C 0.160 1.274 1.708; H 0.153 2.332 1.405; H 1.095 1.079 2.254; H -0.682 1.109 2.396; C -0.026 -2.981 -0.601; C 0.040 -2.056 0.618; C -1.094 -2.337 1.608; H -0.961 -2.831 -1.167; H 0.006 -4.045 -0.304; H 0.812 -2.807 -1.296; H 1.005 -2.213 1.130; H -1.083 -3.389 1.949; H -2.081 -2.157 1.147; H -1.027 -1.698 2.504"}}, {"species": "SnMe3(iPr)⁺", "spin": "doublet", "⟨S²⟩_in_ωB97M-V": 0.75, "starts_relaxed": {"by the learned potential": 24, "by DFT": 2}, "in_ωB97X-D3(BJ)": {"parts": [{"part": "Sn", "count": 1, "Hirshfeld_charge_e": 0.65, "Hirshfeld_spin": 0.17}, {"part": "Me", "count": 3, "distances_Å": {"Sn–C": 2.107}, "Hirshfeld_charge_e": -0.01, "Hirshfeld_spin": 0.03}, {"part": "iPr", "count": 1, "distances_Å": {"Sn–C": 2.483}, "Hirshfeld_charge_e": 0.38, "Hirshfeld_spin": 0.74}], "angles_degrees": {"C–Sn–C": [98, 99, 117, 118]}, "zero_point_energy_eV": 5.461, "atoms_Å": "Sn 0.000 0.000 0.000; C 1.697 -0.001 -1.250; H 1.979 1.044 -1.452; H 2.544 -0.494 -0.752; H 1.484 -0.500 -2.204; C -1.903 -0.018 -0.903; H -2.100 0.990 -1.304; H -2.684 -0.257 -0.168; H -1.937 -0.734 -1.735; C 0.199 0.912 1.890; H 0.456 1.972 1.738; H 1.010 0.441 2.463; H -0.740 0.854 2.456; C 0.054 -3.138 -0.548; C 0.090 -2.371 0.733; C -1.041 -2.481 1.702; H -0.925 -3.077 -1.047; H 0.218 -4.208 -0.304; H 0.853 -2.851 -1.246; H 1.088 -2.200 1.169; H -0.985 -3.484 2.174; H -2.024 -2.420 1.210; H -0.982 -1.749 2.520"}}], "run_times": ["ωB97X-D3(BJ) relaxations of a neutral species, with its vibrations, and its single points in four functionals and with spin–orbit coupling, and its ions at that structure, its Hartree–Fock orbitals and its dipole in small fields, in PySCF, 2 runs (19 to 23 atoms): 1,089 to 1,124 s each on 8 vCPUs (AMD EPYC).", "CCSD(T) in a quadruple-zeta basis, in PySCF, 9 runs (19 to 23 atoms): 480 to 7,645 s each on 32 vCPUs (AMD EPYC, Intel Xeon).", "search over the ions' shapes, conformers and spins, with the learned potential OrbMol-v2, 5 runs (4 to 23 atoms): 24 to 121 s each on 4 vCPUs (AMD EPYC).", "ωB97X-D3(BJ) relaxations of a cation, with its vibrations, and its single points in four functionals and with spin–orbit coupling, in PySCF, 2 runs (19 to 23 atoms): 496 to 997 s each on 8 vCPUs (AMD EPYC).", "ωB97X-D3(BJ) relaxations of an anion, in PySCF (23 atoms): 481 s on 8 vCPUs (AMD EPYC).", "search over shapes, conformers and spins, with the learned potential OrbMol-v2 (19 atoms): 42 s on 4 vCPUs (AMD EPYC).", "ωB97X-D3(BJ) relaxations of an anion, with its vibrations, and its single points in four functionals and with spin–orbit coupling, in PySCF (19 atoms): 919 s on 8 vCPUs (Intel Xeon).", "ωB97X-D3(BJ) relaxations of a neutral species, with its vibrations, and its single points in four functionals and with spin–orbit coupling, and its ions at that structure, its Hartree–Fock orbitals and its dipole in small fields, in PySCF, 3 runs (4 to 13 atoms): 35 to 539 s each on 4 vCPUs (AMD EPYC).", "CCSD(T) in a quadruple-zeta basis, in PySCF, 6 runs (4 to 10 atoms): 9 to 134 s each on 4 vCPUs (AMD EPYC).", "ωB97X-D3(BJ) relaxations of a cation, with its vibrations, and its single points in four functionals and with spin–orbit coupling, in PySCF, 3 runs (4 to 13 atoms): 17 to 286 s each on 4 vCPUs (AMD EPYC).", "ωB97X-D3(BJ) relaxations of an anion, with its vibrations, and its single points in four functionals and with spin–orbit coupling, in PySCF, 3 runs (4 to 13 atoms): 29 to 330 s each on 4 vCPUs (AMD EPYC).", "CCSD(T) in a quadruple-zeta basis, in PySCF, 6 runs (13 atoms): 121 to 747 s each on 16 vCPUs (AMD EPYC)."]}